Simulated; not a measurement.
{"material": "amorphous Ge₂₂Sb₂₂Te₅₆", "family": "selector and phase-change alloys", "design": {"base": "Te", "second": "Ge", "second_percent": 22, "third": "Sb", "third_percent": 22, "fourth": null, "fourth_percent": 0}, "nominal_atomic_percent": {"Ge": 22.0, "Sb": 22.0, "Te": 56.0}, "method": "One cell of this glass, which learned potentials quenched from the melt and DFT then relaxed. One cell's values scatter about the glass's. The melts were cooled under a load, which was chosen to bring six trial glasses near their measured densities. So fast a quench leaves more disorder than a real glass has, and the composition may really crystallise or unmix. The cells were relaxed in r²SCAN+rVV10 at one k-point, without spin, first by VASP and then more tightly by our DFT code, which moved this cell's atoms by up to 0.58 Å. The density, the neighbours, the spectrum and HSE06's levels are our DFT code's, of the cells as it left them. The moduli, the formation energy and any dielectric constant are VASP's, of the cells as VASP had left them. A cell counts as relaxed if no force is over 0.15 eV/Å. A learned potential proposes how the ions follow a strain or a field, and directions in which it slides are pinned. That can leave one cell's modulus a fifth too high. The moduli are Voigt's averages, an upper bound. Neighbours are counted within 0.4 Å of the sum of their covalent radii but not across four-membered rings, and their means are over the atoms. The mean bond length averages each kind of bond's median. The formation energy is from the elements' crystals and molecules, whose runs had their own cutoff and k-meshes, with no correction. The electrons' responses are plain r²SCAN's. The spectrum is our DFT code's, of independent electrons on a 2×2×2 mesh, with the empty bands raised by HSE06's shift. Tauc's line is fitted where α is 100,000 to 400,000 per cm. The index is at 1550 nm, from that spectrum alone. The index leaves out the defects' absorption, below the Tauc gap or under 0.25 eV in r²SCAN. A nearly gapless cell's index can be a fifth from the others'. In plain r²SCAN this cell's gap is 0.54 eV at Γ, but 0.39 eV on the spectrum's mesh, so a gap at Γ overstates its band gap.", "check_against_measurements": {"summary": "Against measurements on chalcogenide films and glasses, this method's mean error, and its root-mean-square error in a change, were: density 3% low and 4% (32 cases, and 1 with no value); Young's modulus 14% low and 20% (32 cases); index 7% high and 11% (18 cases); dielectric constant κ 4% high and 24% (8 cases, and 2 with no value); Tauc gap 22% low and 29% (27 cases). Over amorphous materials of all sorts, they were 1% high and 2% for 50 bond lengths, and 1% high and 13% for 53 coordination numbers. Between like materials the Tauc gap did no better than predicting no change. There were too few cases to judge dielectric constant κ. No formation energy or thermal conductivity was compared. The check didn't have our DFT code's relaxation, spectra and levels, so the errors with those are untested.", "properties": {"density": {"bar": "met", "least_change_taken_as_resolved": "10%"}, "Young's modulus": {"bar": "missed, with an error in a change of 20%, against a bar of 13% and 44% for predicting no change", "least_change_taken_as_resolved": "22%"}, "refractive index": {"bar": "missed, with an error in a change of 11%, against a bar of 3.5% and 22% for predicting no change", "least_change_taken_as_resolved": "13%"}, "mean bond length": {"bar": "missed, with an error in a change of 2.7% among films, against a bar of 2% and 22% for predicting no change", "least_change_taken_as_resolved": "4%"}, "mean coordination number": {"bar": "missed, with an error in a change of 13% (15% among films), against a bar of 10% and 69% for predicting no change", "least_change_taken_as_resolved": "17%"}}, "failed": {"Tauc gap, between like materials": "an error in a change of 29%, against a bar of 9% and 24% for predicting no change"}}, "atoms_in_the_cell": {"Ge": 22, "Sb": 22, "Te": 56}, "density_g_per_cm3": 5.718, "youngs_modulus_gpa": null, "mean_coordination": 2.72, "mean_bond_length_angstrom": 2.804, "formation_energy_ev_per_atom": 0.031, "static_dielectric_constant": null, "refractive_index": 5.089, "tauc_gap_ev": 0.557, "bulk_modulus_gpa": null, "shear_modulus_gpa": null, "electronic_dielectric_constant": null, "hse06_gap_between_levels_at_gamma_ev": 0.781, "failures": [], "structure_from_the_learned_potential": {"cubic_cell_side_angstrom": 14.851, "positions_angstrom": {"Ge": [[12.048, 1.15, 0.019], [14.395, 4.352, 14.619], [2.014, 12.375, 13.887], [13.565, 12.444, 1.592], [14.077, 3.998, 7.289], [11.76, 1.735, 9.483], [9.613, 12.43, 4.078], [3.172, 8.027, 3.871], [2.915, 5.231, 7.279], [0.54, 1.644, 12.273], [11.073, 6.69, 7.459], [0.584, 10.111, 3.939], [8.278, 8.665, 4.642], [1.012, 13.549, 5.664], [9.959, 3.152, 6.033], [5.388, 13.567, 11.941], [11.059, 10.356, 6.792], [10.243, 12.388, 14.818], [12.886, 12.606, 12.289], [1.383, 7.643, 0.405], [11.061, 11.858, 10.553], [8.425, 3.926, 14.53]], "Sb": [[2.698, 10.04, 7.23], [5.212, 8.543, 7.064], [8.408, 8.923, 9.266], [2.155, 8.964, 9.919], [7.759, 13.041, 8.677], [4.732, 13.828, 5.735], [10.377, 3.322, 2.69], [12.078, 12.714, 6.011], [14.421, 5.751, 11.07], [7.504, 1.16, 3.876], [1.212, 0.9, 1.901], [4.271, 10.718, 14.007], [4.127, 1.73, 9.589], [1.354, 13.205, 9.763], [10.691, 5.314, 12.081], [13.626, 6.912, 0.148], [4.517, 0.98, 0.371], [14.824, 5.627, 3.682], [2.779, 4.974, 11.559], [6.863, 5.026, 9.277], [7.779, 7.248, 1.297], [7.882, 11.135, 0.658]], "Te": [[13.948, 14.695, 10.611], [10.364, 5.497, 0.509], [2.515, 0.546, 6.738], [8.698, 1.693, 1.039], [6.952, 0.443, 6.734], [2.508, 11.856, 4.35], [10.685, 13.73, 8.662], [0.446, 10.941, 11.185], [13.826, 3.304, 2.095], [1.279, 10.061, 1.382], [5.18, 3.424, 11.684], [13.156, 7.915, 12.439], [12.139, 4.658, 9.654], [10.587, 1.016, 4.721], [2.891, 14.455, 12.185], [6.859, 0.296, 10.41], [13.353, 1.46, 7.333], [12.974, 10.865, 3.748], [11.313, 9.391, 9.307], [4.632, 6.318, 5.377], [10.756, 14.323, 12.994], [8.999, 3.06, 12.129], [9.661, 10.078, 2.669], [1.452, 3.171, 9.793], [8.266, 4.363, 4.402], [2.432, 5.965, 2.233], [6.523, 13.942, 14.268], [3.177, 8.069, 13.397], [0.781, 8.119, 5.608], [14.301, 14.758, 3.939], [8.302, 6.671, 7.231], [1.288, 3.747, 5.363], [5.245, 8.684, 1.883], [11.975, 4.818, 5.627], [3.1, 13.574, 1.322], [6.202, 5.221, 0.067], [5.878, 9.99, 4.257], [4.906, 3.349, 7.337], [12.279, 10.743, 14.587], [4.703, 12.185, 8.079], [14.504, 14.786, 14.544], [11.51, 8.275, 5.335], [5.051, 11.012, 11.316], [8.562, 11.452, 11.279], [4.804, 6.993, 9.604], [4.727, 1.786, 3.089], [14.573, 12.008, 7.402], [8.317, 6.739, 11.252], [7.21, 13.27, 3.188], [8.344, 8.875, 13.897], [12.952, 3.011, 12.877], [0.117, 7.324, 8.816], [11.154, 13.76, 2.042], [2.059, 3.694, 14.086], [8.468, 10.73, 6.507], [9.306, 2.766, 8.492]]}}, "structure_relaxed_by_dft": {"cubic_cell_side_angstrom": 14.913, "positions_angstrom": {"Ge": [[12.266, 1.137, 14.717], [14.403, 4.233, 14.539], [2.331, 12.559, 13.871], [13.68, 12.517, 1.563], [14.225, 3.99, 7.349], [11.432, 1.992, 9.954], [9.685, 12.563, 4.058], [3.179, 7.907, 3.65], [3.005, 5.295, 7.217], [0.54, 1.633, 12.11], [11.831, 6.857, 7.417], [0.555, 9.96, 3.658], [8.164, 8.884, 4.618], [0.96, 13.478, 5.566], [10.462, 2.988, 6.71], [5.509, 13.837, 12.61], [10.942, 10.346, 6.774], [10.426, 12.521, 14.832], [13.035, 12.64, 12.326], [1.551, 7.337, 0.306], [11.128, 11.83, 10.617], [8.54, 3.995, 0.087]], "Sb": [[2.766, 10.05, 7.378], [5.222, 8.529, 6.935], [8.313, 8.818, 9.272], [2.648, 9.166, 10.23], [7.789, 12.963, 9.103], [4.696, 13.933, 5.434], [10.55, 3.503, 3.178], [12.116, 12.661, 6.055], [14.099, 5.586, 10.441], [7.628, 1.362, 4.211], [1.062, 0.947, 1.821], [4.893, 11.382, 13.611], [4.154, 1.882, 9.644], [1.421, 13.241, 9.871], [10.391, 5.543, 12.299], [13.855, 6.807, 14.905], [4.332, 1.394, 0.825], [14.832, 5.611, 3.703], [2.674, 5.23, 11.618], [6.951, 4.987, 9.273], [7.776, 7.386, 1.51], [7.949, 11.431, 0.541]], "Te": [[13.979, 14.642, 10.513], [10.429, 5.625, 0.79], [2.474, 0.401, 6.65], [9.058, 1.801, 1.394], [6.807, 0.255, 6.88], [2.387, 11.765, 4.205], [10.587, 13.693, 8.714], [0.66, 10.981, 11.319], [13.831, 3.093, 1.917], [1.372, 9.853, 1.138], [5.051, 3.643, 11.764], [13.544, 7.701, 12.278], [11.383, 4.78, 9.684], [10.506, 1.019, 4.889], [2.949, 14.658, 12.135], [7.137, 0.178, 10.862], [12.833, 1.646, 7.613], [13.058, 10.918, 3.686], [11.192, 9.37, 9.275], [4.709, 6.298, 5.215], [10.913, 14.359, 12.896], [8.914, 3.173, 12.553], [9.592, 10.229, 2.59], [1.541, 3.005, 9.695], [8.337, 4.337, 4.683], [2.55, 5.723, 2.171], [6.646, 0.453, 14.456], [3.362, 7.665, 13.431], [0.682, 7.947, 5.347], [14.278, 14.78, 3.91], [8.555, 6.623, 7.436], [1.21, 3.662, 5.323], [5.229, 8.851, 1.832], [12.405, 4.96, 5.524], [3.329, 13.698, 1.306], [6.278, 5.212, 0.467], [5.779, 10.178, 4.251], [4.916, 3.346, 7.299], [12.361, 10.786, 14.632], [4.7, 12.088, 7.717], [14.682, 14.706, 14.483], [11.465, 8.35, 5.247], [5.031, 10.527, 10.948], [8.694, 11.415, 11.535], [4.635, 6.77, 9.322], [4.659, 1.893, 3.544], [14.601, 12.03, 7.382], [7.938, 6.818, 11.424], [7.412, 13.464, 3.099], [8.371, 8.955, 14.117], [12.971, 3.033, 12.715], [14.494, 7.438, 8.401], [11.33, 13.869, 2.029], [1.971, 3.623, 13.951], [8.378, 10.822, 6.552], [8.91, 2.194, 8.878]]}}, "structure_as_vasp_had_left_it": {"cubic_cell_side_angstrom": 14.912, "positions_angstrom": {"Ge": [[12.247, 1.191, 14.74], [14.476, 4.263, 14.544], [2.172, 12.387, 13.834], [13.631, 12.527, 1.608], [14.22, 3.986, 7.264], [11.598, 1.858, 9.68], [9.692, 12.561, 4.108], [3.181, 8.007, 3.707], [2.995, 5.26, 7.215], [0.578, 1.48, 12.243], [11.819, 6.885, 7.436], [0.54, 10.052, 3.718], [8.165, 8.866, 4.663], [0.952, 13.552, 5.601], [10.161, 3.366, 6.627], [5.547, 13.522, 12.605], [10.937, 10.397, 6.834], [10.377, 12.545, 14.883], [12.954, 12.628, 12.363], [1.577, 7.527, 0.29], [11.02, 11.871, 10.669], [8.513, 4.017, 0.078]], "Sb": [[2.784, 10.035, 7.367], [5.245, 8.487, 7.049], [8.323, 8.802, 9.391], [2.588, 9.098, 10.182], [7.654, 13.013, 8.96], [4.703, 14.026, 5.352], [10.643, 3.544, 3.133], [12.065, 12.751, 6.159], [14.182, 5.597, 10.412], [7.721, 1.362, 4.171], [1.146, 0.894, 1.79], [4.574, 10.899, 13.654], [4.251, 1.672, 9.504], [1.4, 13.251, 9.861], [10.554, 5.366, 12.298], [13.899, 6.846, 14.873], [4.402, 1.228, 0.719], [14.826, 5.703, 3.652], [2.697, 4.898, 11.457], [6.99, 4.935, 9.283], [7.765, 7.424, 1.494], [7.91, 11.432, 0.565]], "Te": [[13.938, 14.656, 10.584], [10.429, 5.64, 0.765], [2.491, 0.52, 6.595], [9.049, 1.823, 1.419], [6.81, 0.297, 6.914], [2.397, 11.83, 4.277], [10.532, 13.727, 8.728], [0.588, 10.958, 11.24], [13.904, 3.134, 1.927], [1.228, 10.003, 1.163], [5.112, 3.387, 11.667], [13.506, 7.696, 12.238], [11.509, 4.696, 9.634], [10.541, 1.183, 5.043], [2.979, 14.497, 12.176], [7.012, 0.109, 10.865], [13.089, 1.562, 7.405], [13.043, 11.001, 3.779], [11.203, 9.411, 9.333], [4.691, 6.333, 5.239], [10.86, 14.381, 12.942], [8.938, 3.088, 12.58], [9.568, 10.248, 2.62], [1.603, 2.899, 9.683], [8.372, 4.41, 4.651], [2.584, 5.879, 2.129], [6.722, 0.199, 14.444], [3.384, 8.001, 13.437], [0.664, 7.998, 5.364], [14.306, 14.827, 3.882], [8.572, 6.638, 7.475], [1.248, 3.748, 5.255], [5.242, 8.939, 1.904], [12.434, 5.055, 5.469], [3.254, 13.588, 1.273], [6.252, 5.237, 0.469], [5.8, 10.213, 4.345], [4.953, 3.332, 7.241], [12.302, 10.794, 14.697], [4.643, 12.169, 7.691], [14.625, 14.671, 14.493], [11.476, 8.425, 5.282], [4.865, 10.629, 10.88], [8.579, 11.407, 11.521], [4.651, 6.727, 9.392], [4.679, 1.813, 3.443], [14.597, 12.097, 7.421], [8.082, 6.701, 11.465], [7.419, 13.492, 3.155], [8.356, 8.987, 14.086], [13.041, 3.037, 12.726], [14.504, 7.466, 8.372], [11.285, 13.904, 2.085], [2.045, 3.597, 14.002], [8.36, 10.789, 6.617], [8.946, 2.266, 8.861]]}}, "notes_on_the_results": {"why_null": "Values of youngs_modulus_gpa, bulk_modulus_gpa, shear_modulus_gpa, electronic_dielectric_constant and static_dielectric_constant that aren't known to be sound are left out."}, "run_times": ["melt and quench on a learned NEP in LAMMPS, and an anneal on PET-MAD-S 1.6, 6 runs (100 atoms): 814 to 1,649 s each on 4 vCPUs (AMD EPYC).", "r²SCAN+rVV10 relaxation in our DFT code, 5 runs (100 atoms): 88 to 176 s each on 8 vCPUs (AMD EPYC, Intel Xeon).", "r²SCAN optical spectrum and HSE06 levels in our DFT code, 5 runs (100 atoms): 126 to 238 s each on 16 vCPUs (AMD EPYC, Intel Xeon)."]}